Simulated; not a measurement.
{"formula": "H5As3O10", "space_group": "P-1", "property": "Bader charges", "method": {"name": "r²SCAN+rVV10, with Bader's analysis of the density", "program": "our DFT code", "known_error": "In our tests on over 100 crystals, our DFT code's and VASP's mean charges of an element differed by 0.01 e in the median, and by about 0.3 e at most, in perchlorates, where our DFT code's match a calculation with all the electrons."}, "notes": ["Sites are numbered by element in the order of the structure's list, and are given only where an element's atoms differ by 0.05 e or more.", "A Bader charge is not an oxidation state: in a salt it's usually smaller, and in an alloy it also counts how the atoms share the space.", "Our own script averages the atoms' charges, and gives any maximum of the density on a bond between two like atoms of a non-metal or metalloid to those atoms.", "The remaining notes are on the crystal's structure and ground state.", "The gap in r²SCAN+rVV10 is typically 20 to 30% too narrow, by our tests."], "structure": {"cell": {"a": 4.666, "b": 5.645, "c": 7.128, "alpha": 100.49, "beta": 98.03, "gamma": 100.67}, "sites": [["H", "1a", 0, 0, 0], ["H", "2i", 0.2205, 0.6654, 0.8937], ["H", "2i", 0.439, 0.3009, 0.3293], ["As", "1f", 0.5, 0, 0.5], ["As", "2i", 0.1079, 0.2591, 0.7727], ["O", "2i", 0.0004, 0.794, 0.021], ["O", "2i", 0.1817, 0.735, 0.3979], ["O", "2i", 0.3228, 0.5515, 0.8169], ["O", "2i", 0.3341, 0.0633, 0.7229], ["O", "2i", 0.3096, 0.1986, 0.3945]], "relaxed_in": "r²SCAN+rVV10", "starting_structure": "a calculated one from the Materials Project"}, "values": {"mean_charges_e": {"H": 0.66, "As": 2.89, "O": -1.2}, "charges_of_unlike_sites_e": {"As1": 2.95, "As2": 2.87, "O1": -1.22, "O2": -1.17, "O3": -1.21, "O4": -1.19, "O5": -1.19}, "mean_basin_volumes_Å3": {"H": 1.5, "As": 6.8, "O": 15.0}}, "ground_state": {"method": "r²SCAN+rVV10", "program": "our DFT code", "energy_above_hull_meV_per_atom": 0, "magnetic_order": "none"}, "run_times": {"this_property": ["Our DFT code, r²SCAN+rVV10 single point with Bader charges (18 atoms, 240 k-points): 16 s on 16 vCPUs (AMD EPYC)."]}}